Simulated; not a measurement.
{"formula": "NiRuRhPt", "space_group": "I-4m2", "property": "magnetic ground state among collinear orders", "method": {"name": "r²SCAN", "program": "dft", "known_error": "On metals of V to Ni other than oxides and halides in our tests, it told rightly whether a magnet has a net moment or is an antiferromagnet in 82 of 96, made strong magnets' net moments 14% too large on average, and gave moments to 13 of 22 that have no magnetic order. Its competing phases and elements may have used any of our builds. Put on one zero, their energies agreed within 0.13 meV per atom in nine of ten, but about one magnetic run in fifty ended in another state."}, "notes": ["The moments are spins alone, and a site's is that within a sphere whose radius is about 0.4 of its atom's shortest bond.", "The values with spin–orbit coupling rest on a further run, with no atom moved and the spins started along c. All the others leave it out.", "Plain r²SCAN's moments in the antiferromagnetic metals that we tested were about right where the measured ones are large, but 1 to 2 μB too high where those are about 2 μB or less. Plain r²SCAN also gives moments, small or large, to many metals that have no magnetic order."], "caution": "Some of these results are doubtful; see the notes after them.", "values": {"magnetic_order": "antiferromagnetic", "kind_of_order_is_decided_in_this_method": true, "net_moment_μB_per_formula_unit": 0.0, "site_moments_μB": {"Ni": [0.48, -0.48], "Ru": [0.07, -0.07], "Rh": [0.03, -0.03]}, "with_spin_orbit": {"sizes_of_spin_moments_μB": {"Ni": 0.41}}, "without_it_on_the_same_k_points": {"sizes_of_spin_moments_μB": {"Ni": 0.45}}, "list_of_orders": [{"order": "the ground state's order (spins opposed in half of the Ni–Ni pairs at 3.74 Å)", "energy_meV_per_magnetic_atom": -5.9}, {"order": "no moments", "energy_meV_per_magnetic_atom": 0}]}, "structure": {"cell": {"a": 3.745, "c": 7.573}, "sites": [["Ni", "2a", 0, 0, 0], ["Ru", "2b", 0, 0, 0.5], ["Rh", "2c", 0, 0.5, 0.25], ["Pt", "2d", 0, 0.5, 0.75]], "relaxed_in": "r²SCAN", "starting_structure": "a calculated one from the Alexandria database"}, "ground_state": {"method": "r²SCAN", "program": "dft", "energy_above_hull_meV_per_atom": 72}, "notes_on_the_results": {"notes": ["By their coarse meshes of k-points, the list's energies can be several meV off.", "Spins are opposed in half of the Ni–Ni pairs at 3.74 Å and in half at 4.62 Å. The spins form alternating (101) layers, 3.4 Å apart. Only some starts reach its moments, and DFT often gives such a metal moments that the real one lacks, so this one's may not be real.", "This is the lowest state found from seven collinear starts. The list's distances and energies, per Ni, are from rougher runs with fewer k-points, on the structure relaxed from parallel spins. With the full k-points, and relaxed only where that promised a gain, this state lies 4.9 meV per Ni below the state without moments. Relaxing this order promised next to no gain, so its structure is the one to which the parallel start relaxed."]}}